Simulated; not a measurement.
{"material": "amorphous SiO₂/largely crystalline HfO₂ with an oxide layer of 50% Ba and 50% Li", "family": "dipole layers between amorphous silica and largely crystalline hafnia", "design": {"dopant": "Li", "codopant": "Ba", "share": 50}, "added_cations_1e14_per_cm2": {"Ba": 3.63, "Li": 3.63}, "method": "Learned potentials made this structure. NEP89 quenched the two films, and PET-MAD relaxed them, and then, with every mass set to 25 u, melted the middle of the stack at 5000 K, held it at 3200 K for 4.5 ps, cooled it to 1400 K in 9 ps and then to 100 K, and relaxed it. r²SCAN at 500 eV (PAW, Γ point, dipole correction) then relaxed it for up to 12 steps, towards 0.12 eV/Å. Atoms tagged 0 stayed where the potentials put them, and those tagged 2 moved as one body. The undoped stacks' and crystalline oxides' values were calculated beforehand in the DFT code, with the same PAW files. A threshold shift is the vacuum step of a blank, which is the same stack with a layer of HfO₂, less this stack's.", "check_against_measurements": "This method missed its check: for six elements, differences between mean shifts were 0.32 V off, where 0.25 was allowed and predicting no change gives 0.44. That supports a large change's direction, and not its size. The other quantities are unchecked. No measured shift was compared for Ba. No measured shift was compared for Li.", "limits": "There is no silicon channel, gate metal or fixed charge, and the layer was put at the interface by hand. The potentials have no explicit long-range electrostatics. PET-MAD's energies favour large dipoles more than r²SCAN's do, so it probably exaggerates differences between layers. The slab's free faces can set its gap. The melt's height is fixed by an assumed volume for each oxide, which the added thickness mostly repeats.", "note": "This is one small glass. Its step scatters from glass to glass by 0.6 to 1.2 V, depending on the layer, so only the mean of many is a prediction. A state's shares are as the DFT code divides it among the atoms, and another division would give other shares.", "zero_of_the_shifts": "The blank only adds HfO₂ to HfO₂, which should shift nothing, yet its vacuum step lies 0.26 ± 0.05 V from that of the stack with no layer, for an unknown cause. So the zero of these shifts is unsure by about that much, and those from the blank were mostly more negative than the measured ones.", "threshold_shift_of_all_cells_V": {"mean": -1.158, "standard_error": 0.077, "cells": 126, "mean_from_the_stack_with_no_layer": -0.893}, "r2SCAN": {"vacuum_step_hafnia_less_silica_eV": -0.339, "slab_gap_eV": 4.191, "highest_filled_state_shares": {"O": 0.95, "Si": 0.0, "Hf": 0.05, "Ba": 0.0, "Li": 0.0}, "lowest_empty_state_shares": {"O": 0.44, "Si": 0.0, "Hf": 0.56, "Ba": 0.0, "Li": 0.0}, "threshold_shift_V": -0.751, "largest_force_left_eV_per_angstrom": 0.114, "dopants": {"Ba": {"effective_coordination_number": 5.71, "oxygen_bond_angstrom": 2.708, "share_of_its_oxygens_on_Si": 0.57, "share_of_its_oxygens_on_Hf": 0.67}, "Li": {"effective_coordination_number": 2.79, "oxygen_bond_angstrom": 1.905, "share_of_its_oxygens_on_Si": 1.0, "share_of_its_oxygens_on_Hf": 0.2}}, "Si_O_Si_bridges": 42, "oxygens_on_one_Si": 12, "O_O_bonds": 0}, "structure_from_the_learned_potentials": {"cell_angstrom": [10.5, 10.5, 29.0], "elements": "O O O Si O O Si Si O O O O O O Si O O Si Si O O O Si O O Si Si Si Si O O O Si Si O O O O O O O O O Si O Si O O O O O O Si Si Si O Si O Si O Si O O Si O Si Si O O O O O O O Hf Hf O O O Hf O O O Hf O Hf Hf O O O O Hf O Hf O O Hf O Hf O Hf O O Hf O Hf O O O O O O Hf O O O O Hf Hf Hf O O O O O Hf O Hf O O O Hf Hf Hf O O Hf O Hf O O O O O O Ba O Ba O O O O Li Li Ba Li Li Ba", "tags": "01010100010011000111100111110000001010000111001100110011100000001111001121211112211112222111111121111222212212222111221122211112121121122122112111111111111111", "positions_angstrom": [[1.491, 1.993, 8.98], [3.898, 2.039, 10.379], [9.067, 2.102, 5.474], [6.456, 9.106, 10.953], [9.126, 8.83, 7.631], [4.312, 7.656, 13.812], [10.117, 4.784, 8.355], [3.852, 3.66, 6.643], [1.049, 8.034, 7.698], [5.06, 8.603, 10.301], [8.272, 7.332, 5.631], [5.706, 0.946, 8.201], [7.491, 2.288, 9.773], [0.401, 10.094, 9.238], [5.2, 6.271, 7.257], [8.322, 10.027, 5.436], [3.523, 3.583, 8.203], [0.722, 0.973, 10.007], [2.026, 4.248, 12.035], [0.463, 4.366, 12.493], [10.234, 9.972, 15.409], [2.605, 4.09, 5.73], [10.39, 8.672, 8.634], [1.511, 0.658, 11.42], [7.484, 7.856, 11.072], [8.863, 2.98, 10.374], [0.328, 0.949, 15.483], [9.338, 4.683, 12.664], [1.323, 4.971, 6.105], [8.034, 4.657, 5.828], [4.728, 7.453, 6.251], [4.507, 6.543, 8.705], [7.152, 0.854, 8.952], [3.943, 8.838, 6.547], [2.627, 7.449, 10.181], [4.949, 4.838, 6.553], [2.256, 4.152, 10.418], [9.481, 3.463, 7.651], [6.614, 1.457, 5.755], [8.233, 0.871, 7.733], [0.058, 4.29, 5.365], [7.238, 10.122, 9.93], [3.322, 0.395, 13.43], [3.902, 7.933, 9.401], [1.112, 4.947, 7.733], [1.286, 8.006, 6.086], [9.879, 1.741, 10.473], [7.389, 1.68, 14.136], [4.82, 10.1, 6.121], [6.773, 6.34, 7.518], [9.718, 4.342, 9.855], [10.001, 7.795, 10.005], [9.26, 3.594, 6.034], [5.319, 1.043, 6.61], [2.874, 2.818, 9.5], [2.738, 6.433, 15.221], [2.088, 1.254, 12.831], [9.29, 6.03, 7.716], [9.034, 8.709, 6.007], [0.013, 8.662, 5.357], [8.076, 6.075, 6.634], [2.578, 8.879, 5.697], [1.52, 6.485, 5.608], [8.101, 0.973, 6.11], [5.328, 9.798, 15.686], [2.883, 6.868, 13.638], [9.07, 7.681, 11.429], [9.544, 8.737, 12.512], [3.565, 8.89, 8.126], [4.25, 2.17, 6.214], [4.66, 9.152, 18.287], [1.554, 1.174, 16.6], [6.94, 5.376, 22.936], [6.257, 7.03, 19.365], [4.228, 5.613, 23.036], [4.204, 7.808, 15.96], [2.765, 9.239, 15.951], [6.106, 9.873, 12.308], [8.956, 4.417, 14.213], [4.345, 1.711, 23.075], [8.252, 0.262, 23.078], [1.816, 0.328, 19.466], [7.184, 3.675, 19.676], [4.833, 3.063, 16.807], [2.532, 2.836, 12.686], [7.01, 7.304, 22.25], [1.446, 3.569, 21.467], [5.306, 7.326, 23.469], [0.026, 3.494, 23.055], [1.727, 7.795, 13.078], [10.181, 7.406, 19.433], [0.875, 1.828, 18.618], [6.574, 0.534, 19.489], [6.142, 10.314, 17.708], [8.39, 1.354, 20.813], [4.457, 1.206, 17.398], [9.602, 9.084, 22.871], [2.58, 6.563, 20.053], [8.007, 2.887, 15.405], [5.999, 6.977, 16.358], [8.153, 1.996, 18.923], [8.069, 8.062, 23.643], [8.355, 6.186, 21.105], [9.218, 5.113, 22.63], [5.735, 1.96, 21.643], [4.327, 7.822, 19.634], [2.759, 2.12, 21.994], [4.938, 5.4, 21.221], [1.902, 3.623, 19.494], [2.374, 5.026, 22.473], [3.023, 0.002, 23.235], [8.527, 9.017, 21.161], [6.43, 3.882, 21.488], [4.442, 2.336, 15.013], [3.372, 9.179, 20.899], [7.212, 1.656, 17.089], [10.301, 6.773, 23.116], [4.218, 8.94, 22.705], [6.444, 5.702, 17.726], [3.676, 0.48, 15.62], [4.675, 3.661, 23.55], [5.536, 0.021, 23.196], [8.063, 3.3, 22.534], [7.761, 9.062, 17.908], [0.977, 5.591, 17.658], [2.864, 5.145, 18.408], [2.968, 3.778, 16.902], [9.43, 1.805, 22.412], [8.398, 6.069, 18.123], [0.25, 0.356, 23.023], [9.851, 2.21, 15.812], [8.239, 7.854, 19.382], [6.872, 0.12, 21.57], [10.061, 5.356, 18.977], [4.87, 4.572, 18.342], [2.921, 7.354, 22.931], [1.732, 0.224, 21.502], [3.623, 6.947, 17.798], [1.338, 6.831, 21.724], [5.843, 8.775, 21.302], [0.405, 1.863, 20.895], [0.123, 5.128, 20.994], [0.88, 8.8, 21.839], [9.762, 0.791, 18.423], [9.753, 3.363, 18.63], [1.168, 4.34, 15.284], [8.441, 3.58, 11.824], [0.944, 8.914, 17.714], [2.876, 5.41, 12.769], [0.956, 1.312, 13.995], [6.604, 4.124, 16.327], [9.152, 6.162, 12.052], [4.35, 9.276, 12.861], [0.44, 8.907, 13.789], [5.462, 2.05, 12.408], [2.634, 5.725, 9.341], [1.393, 8.124, 11.32], [7.75, 9.564, 14.37]]}, "structure_after_r2SCAN": {"cell_angstrom": [10.5, 10.5, 29.0], "elements": "O O O Si O O Si Si O O O O O O Si O O Si Si O O O Si O O Si Si Si Si O O O Si Si O O O O O O O O O Si O Si O O O O O O Si Si Si O Si O Si O Si O O Si O Si Si O O O O O O O Hf Hf O O O Hf O O O Hf O Hf Hf O O O O Hf O Hf O O Hf O Hf O Hf O O Hf O Hf O O O O O O Hf O O O O Hf Hf Hf O O O O O Hf O Hf O O O Hf Hf Hf O O Hf O Hf O O O O O O Ba O Ba O O O O Li Li Ba Li Li Ba", "tags": "01010100010011000111100111110000001010000111001100110011100000001111001121211112211112222111111121111222212212222111221122211112121121122122112111111111111111", "positions_angstrom": [[1.491, 1.993, 8.98], [3.914, 2.018, 10.339], [9.067, 2.102, 5.474], [6.476, 9.073, 10.915], [9.126, 8.83, 7.631], [4.302, 7.612, 13.64], [10.117, 4.784, 8.355], [3.852, 3.66, 6.643], [1.049, 8.034, 7.698], [5.052, 8.603, 10.294], [8.272, 7.332, 5.631], [5.706, 0.946, 8.201], [7.5, 2.282, 9.763], [0.368, 10.11, 9.183], [5.2, 6.271, 7.257], [8.322, 10.027, 5.436], [3.523, 3.583, 8.203], [0.718, 0.96, 9.975], [2.029, 4.196, 11.985], [0.467, 4.345, 12.418], [10.293, 9.878, 15.331], [2.605, 4.09, 5.73], [10.39, 8.672, 8.634], [1.556, 0.572, 11.317], [7.49, 7.808, 10.979], [8.875, 2.967, 10.368], [0.392, 0.854, 15.352], [9.356, 4.673, 12.622], [1.323, 4.971, 6.105], [8.034, 4.657, 5.828], [4.728, 7.453, 6.251], [4.507, 6.543, 8.705], [7.152, 0.854, 8.952], [3.943, 8.838, 6.547], [2.618, 7.427, 10.165], [4.949, 4.838, 6.553], [2.255, 4.128, 10.37], [9.481, 3.463, 7.651], [6.614, 1.457, 5.755], [8.233, 0.871, 7.733], [0.058, 4.29, 5.365], [7.244, 10.099, 9.893], [3.396, 0.344, 13.274], [3.893, 7.93, 9.401], [1.112, 4.947, 7.733], [1.286, 8.006, 6.086], [9.891, 1.73, 10.48], [7.492, 1.607, 13.976], [4.82, 10.1, 6.121], [6.773, 6.34, 7.518], [9.724, 4.33, 9.847], [10.024, 7.764, 9.972], [9.26, 3.594, 6.034], [5.319, 1.043, 6.61], [2.876, 2.797, 9.484], [2.819, 6.356, 15.132], [2.134, 1.175, 12.717], [9.29, 6.03, 7.716], [9.034, 8.709, 6.007], [0.013, 8.662, 5.357], [8.076, 6.075, 6.634], [2.578, 8.879, 5.697], [1.52, 6.485, 5.608], [8.101, 0.973, 6.11], [5.396, 9.747, 15.491], [2.89, 6.797, 13.555], [9.067, 7.651, 11.372], [9.552, 8.721, 12.43], [3.565, 8.89, 8.126], [4.25, 2.17, 6.214], [4.772, 9.05, 18.034], [1.66, 1.106, 16.404], [7.073, 5.282, 22.716], [6.369, 6.97, 19.123], [4.361, 5.519, 22.816], [4.293, 7.766, 15.808], [2.839, 9.181, 15.763], [6.163, 9.823, 12.278], [9.003, 4.415, 14.171], [4.478, 1.616, 22.855], [8.385, 0.168, 22.858], [1.958, 0.246, 19.243], [7.31, 3.592, 19.447], [4.908, 3.004, 16.625], [2.507, 2.774, 12.613], [7.142, 7.21, 22.029], [1.579, 3.475, 21.247], [5.439, 7.232, 23.249], [0.159, 3.4, 22.835], [1.653, 7.644, 13.04], [10.253, 7.338, 19.208], [1.012, 1.756, 18.429], [6.704, 0.415, 19.282], [6.234, 10.263, 17.502], [8.522, 1.262, 20.592], [4.551, 1.147, 17.219], [9.735, 8.99, 22.651], [2.709, 6.488, 19.845], [8.087, 2.793, 15.262], [6.106, 6.911, 16.092], [8.297, 1.906, 18.722], [8.202, 7.968, 23.422], [8.488, 6.092, 20.885], [9.351, 5.019, 22.41], [5.868, 1.866, 21.422], [4.449, 7.745, 19.423], [2.892, 2.026, 21.774], [5.071, 5.306, 21.001], [2.068, 3.517, 19.29], [2.507, 4.932, 22.253], [3.156, -0.092, 23.015], [8.66, 8.923, 20.94], [6.563, 3.788, 21.268], [4.529, 2.272, 14.833], [3.506, 9.106, 20.678], [7.319, 1.578, 16.898], [10.434, 6.679, 22.895], [4.35, 8.846, 22.485], [6.526, 5.645, 17.483], [3.743, 0.42, 15.458], [4.808, 3.567, 23.33], [5.669, -0.073, 22.976], [8.196, 3.206, 22.314], [7.845, 8.984, 17.625], [1.052, 5.517, 17.515], [2.953, 5.068, 18.214], [3.036, 3.695, 16.71], [9.562, 1.711, 22.192], [8.474, 6.0, 17.88], [0.383, 0.262, 22.803], [9.935, 2.136, 15.645], [8.323, 7.812, 19.129], [7.005, 0.026, 21.35], [10.099, 5.287, 18.794], [4.96, 4.514, 18.132], [3.054, 7.26, 22.711], [1.864, 0.13, 21.282], [3.736, 6.87, 17.607], [1.471, 6.737, 21.504], [5.976, 8.68, 21.082], [0.534, 1.774, 20.671], [0.254, 5.036, 20.769], [1.013, 8.706, 21.618], [9.899, 0.711, 18.205], [9.882, 3.28, 18.439], [1.171, 4.295, 15.197], [8.438, 3.573, 11.803], [1.064, 8.831, 17.563], [2.91, 5.342, 12.688], [0.975, 1.143, 13.837], [6.673, 4.05, 16.128], [9.148, 6.144, 12.006], [4.397, 9.234, 12.736], [0.456, 8.863, 13.716], [5.529, 2.014, 12.352], [2.676, 5.697, 9.348], [1.346, 8.032, 11.298], [7.819, 9.458, 14.327]]}, "run_times": ["melt and quench of 2 cells with the learned potential PET-MAD, 64 runs (158 atoms): 1,966 to 4,964 s each on 4 vCPUs (AMD EPYC, Intel Xeon).", "r²SCAN relaxation, 126 runs (158 atoms): 101 to 1,729 s each on 16 vCPUs (AMD EPYC, Intel Xeon).", "HSE06 single point, 4 runs (158 atoms): 410 to 620 s each on 16 vCPUs (AMD EPYC)."]}